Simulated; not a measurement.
{"material": "amorphous La₂Si₂O₇", "defect": "Si in place of O", "method": "These results are calculated by density functional theory, in the hybrid HSE06 unless a key names another functional. The film is modelled by 6 periodic cells, with no surface, which were chosen from 8 for a low energy, a wide gap and few dangling bonds. First the learned potential PET-MAD-S 1.6 quenched them from the melt at about 70 K/ps, with springs to keep hot anions from pairing. r²SCAN then aged each by keeping whichever of over 100 local disturbances lowered it, and r²SCAN+rVV10 relaxed it to zero stress. Plain r²SCAN then relaxed its atoms once more. Each site is a random O atom of a cell. The film only relaxes about the defect, and isn't melted or annealed with it, so an impurity that was there during growth may be bonded otherwise. Our plane-wave PAW DFT code relaxed each charge at fixed volume and spin, first in r²SCAN (500 eV) from distorted starts and from the neighbouring charges' structures, and then in HSE06 (450 eV) from the best of those, at Γ. Spin–orbit coupling and zero-point motion are left out. Charged cells have Kumagai and Oba's correction, and vertical levels that of Gake et al., both in our own code, with the film's dielectric constants from perturbation theory in r²SCAN, at Γ in one to three of its cells.", "known_error": "In our tests, mostly on vacancies, H and main-group guests in oxides and nitrides, a site's thermodynamic level in HSE06 moved by 0.05 eV in VASP at the same structures (root mean square), by 0.2 in a cell four times as large, and by 0.2 with 60% more starts, which moved a mean of six sites by 0.1. Most hardly moved, and a few by 1 eV or more. Those starts moved HSE06's vertical levels by 0.4 eV, and formation energies in both HSE06 and r²SCAN by 0.2, apart from two sites in Si₃N₄. Where we compared them, HSE06's gaps of such cells lay from about 1.5 eV under measured ones (SiO₂ and AlN) to about 1 over (Nb₂O₅), so whether a level near an edge is in a real film's gap isn't settled.", "check_against_measurements": "In HSE06, eleven vertical levels in amorphous oxides were 0.9 eV from measured absorption, photoemission and detrapping energies (root mean square), which misses our bar of 0.6, though an absorption also has the attraction that these leave out. The error in a change was 1.2 eV, against 2.1 for predicting none. HSE06's thermodynamic levels in two silicate glasses failed against redox potentials in melts: under 80% of pairs were in order, and changes were worse than predicting none. A melt compensates each charge and these cells don't, and the errors follow the defect's charge, by about 1 eV for each unit.", "definitions": "A level is the Fermi level at which two relaxed charges are equal in energy, whatever barrier lies between them. A vertical level keeps the atoms of its first charge, and has no attraction between electron and hole. Each method's edges are its own highest filled and lowest empty levels of the same cell with nothing added. They can be tail states, and they and the film's own traps can lie on the miscoordinated atoms that a fast quench leaves. U is the level at which a charge gains an electron less that at which it loses one. It is given only at sites where every carrier is on or beside the defect, so its mean needn't be the difference of the mean levels. A carrier counts as spread if under about half of it lies in a sphere of 15 atoms' volume. So small a cell can't hold a shallow, hydrogen-like state. A state with no unpaired electron is spin-restricted. Each method has its own state of each charge, which is the lowest that it found, except that one with a spread carrier has to be 0.7 eV lower to count, and one with a carrier trapped elsewhere 0.5 eV. Charges that weren't tried can be lower, as the film itself can trap further carriers. A bond is any contact within 0.45 Å of the covalent radii's sum that no third atom bridges at over 80°. Formation energies have the Fermi level at the method's own valence edge, and exchange atoms with Si and O₂ molecules. They leave out what the glass itself gained, where undoing the defect shows a gain. An atom's spin or share is that in its Voronoi cell.", "charges_tried": ["+2", "+1", "0", "−1", "−2"], "site": "6 of 6", "place_angstrom": [2.98, 1.52, 10.12], "bonds_of_the_O_that_was_there_in_r2scan": "Si at 1.61, La at 2.52, La at 2.61, La at 2.88 Å", "the_host_cells_atoms_by_number_of_bonds_in_r2scan": {"La": {"6": 3, "7": 9, "8": 8}, "O": {"2": 5, "3": 45, "4": 20}, "Si": {"4": 20}}, "structure_before_relaxing_made_from_the_r2scan_host": {"lattice_angstrom": [[11.977, -0.311, 0.285], [-0.309, 11.547, -0.32], [0.277, -0.315, 11.584]], "positions_angstrom": {"La1": [6.48, 7.74, 9.42], "La2": [6.66, 2.02, 5.07], "La3": [6.73, 9.96, 1.28], "La4": [5.47, 8.17, 4.59], "La5": [9.79, 0.38, -0.18], "La6": [0.75, 9.2, 0.28], "La7": [9.28, 1.43, 8.03], "La8": [9.36, 7.27, 3.29], "La9": [0.95, -0.21, 9.03], "La10": [10.35, 4.17, 1.32], "La11": [0.18, 10.12, 3.99], "La12": [3.38, 5.8, 7.99], "La13": [4.55, 1.27, 8.06], "La14": [1.19, 6.81, 2.99], "La15": [9.71, 8.81, 7.21], "La16": [10.14, 1.26, 3.69], "La17": [2.3, 3.26, 2.92], "La18": [10.43, 4.46, 5.61], "La19": [10.85, 5.68, 9.47], "La20": [4.13, 1.22, 0.53], "O21": [10.9, 0.72, 9.35], "O22": [4.3, 6.11, 5.93], "O23": [7.11, 6.42, 4.7], "O24": [6.88, 0.84, 7.22], "O25": [5.88, 3.31, 6.88], "O26": [1.76, 9.28, 9.64], "O27": [8.2, 0.31, 10.0], "O28": [4.76, 9.42, 2.6], "O29": [12.27, -0.19, 2.82], "O30": [6.24, 9.87, 10.7], "O31": [9.47, 3.77, 10.65], "O32": [1.03, 2.46, 6.84], "O33": [11.06, 7.54, 11.03], "O34": [10.6, 5.21, 3.43], "O35": [10.61, 9.65, 9.42], "O36": [6.36, 10.16, 8.28], "O37": [7.37, 7.7, 7.06], "O38": [9.0, 10.79, 2.36], "O39": [4.6, 4.47, 3.8], "O40": [3.07, 10.6, 7.9], "O41": [2.05, 1.42, 4.75], "O42": [12.03, 2.73, 4.66], "O43": [4.12, 8.09, 8.87], "O44": [1.0, 4.77, 1.53], "O45": [1.9, 1.77, 1.2], "O46": [6.54, 0.85, 1.4], "O47": [1.96, 8.95, 2.43], "O48": [4.11, 1.54, 3.18], "O49": [1.06, 5.03, 7.97], "O50": [8.48, 10.72, 6.93], "O51": [2.17, 5.01, 4.57], "O52": [11.52, 7.1, 7.72], "O53": [6.55, 3.22, 2.64], "O54": [7.26, 5.24, 10.86], "O55": [7.47, 9.0, 3.43], "O56": [11.27, 1.8, 1.48], "O57": [9.02, 2.71, 5.3], "O58": [3.42, 3.42, 8.47], "O59": [4.2, 3.59, 1.38], "O60": [4.5, 0.99, 5.71], "O61": [8.79, 9.69, -0.13], "O62": [8.8, 2.25, 1.72], "O63": [9.44, 6.7, 5.76], "O64": [9.03, 7.57, 9.39], "O65": [5.59, 0.6, 10.04], "O66": [7.43, 3.43, 8.99], "O67": [1.95, 6.67, 11.94], "O68": [12.51, -0.58, 11.76], "O69": [2.17, 8.09, 7.31], "O70": [0.2, 9.83, 6.65], "O71": [0.68, 7.87, 5.06], "O72": [5.75, 5.52, 8.5], "O73": [10.85, 3.44, 7.93], "O74": [9.69, 9.52, 4.64], "O75": [3.6, 6.93, 3.56], "O76": [2.86, 10.77, 3.8], "O77": [0.92, 2.81, 9.33], "O78": [5.92, 5.64, 1.75], "O79": [5.99, 10.03, 5.71], "O80": [2.6, 4.29, 10.76], "O81": [3.07, 10.71, 0.98], "O82": [12.04, 4.78, 11.23], "O83": [7.89, 5.05, 6.98], "O84": [8.52, 6.01, 1.39], "O85": [11.41, 8.09, 2.69], "O86": [8.15, 0.09, 4.7], "O87": [11.52, 0.4, 5.7], "O88": [6.63, 7.78, 0.38], "O89": [7.19, 2.75, 11.6], "Si90": [0.62, 1.9, 5.38], "Si91": [2.9, 9.1, 8.48], "Si92": [7.22, 2.29, 1.43], "Si93": [6.64, 4.35, 7.83], "Si94": [7.87, 3.77, 10.53], "Si95": [0.68, 8.25, 6.63], "Si96": [6.78, -0.47, 9.98], "Si97": [7.84, 6.48, 6.12], "Si98": [3.25, 9.93, 2.38], "Si99": [8.46, 10.24, 3.81], "Si100": [5.3, 4.27, 2.32], "Si101": [7.05, 6.28, 0.76], "Si102": [0.5, 1.01, 1.19], "Si103": [1.53, 5.15, 11.66], "Si104": [9.93, 8.52, 10.4], "Si105": [0.46, 3.54, 7.94], "Si106": [3.66, 5.65, 4.53], "Si107": [6.85, 10.77, 6.81], "Si108": [3.55, 0.76, 4.46], "Si109": [2.51, 3.01, 9.75], "Si110": [2.98, 1.52, 10.12]}}, "gap_in_hse06_ev": 5.77, "gap_in_r2scan_ev": 4.46, "levels": [{"charges": "+2/+1", "above_valence_edge_in_hse06_ev": 3.67, "below_conduction_edge_in_hse06_ev": 2.1, "above_valence_edge_in_r2scan_ev": 2.85}, {"charges": "+1/0", "above_valence_edge_in_hse06_ev": 3.49, "below_conduction_edge_in_hse06_ev": 2.28, "above_valence_edge_in_r2scan_ev": 2.71}, {"charges": "0/−1", "above_valence_edge_in_hse06_ev": 4.96, "below_conduction_edge_in_hse06_ev": 0.8, "above_valence_edge_in_r2scan_ev": 4.09}, {"charges": "−1/−2", "above_valence_edge_in_hse06_ev": 4.06, "below_conduction_edge_in_hse06_ev": 1.7, "above_valence_edge_in_r2scan_ev": 3.21}, {"charges": "+2/0", "above_valence_edge_in_hse06_ev": 3.58, "below_conduction_edge_in_hse06_ev": 2.19, "above_valence_edge_in_r2scan_ev": 2.78}, {"charges": "0/−2", "above_valence_edge_in_hse06_ev": 4.51, "below_conduction_edge_in_hse06_ev": 1.25, "above_valence_edge_in_r2scan_ev": 3.65}], "vertical_levels": [{"from_charge": "+2", "to_charge": "+1", "above_valence_edge_in_hse06_ev": 5.63, "below_conduction_edge_in_hse06_ev": 0.13}, {"from_charge": "+1", "to_charge": "+2", "above_valence_edge_in_hse06_ev": 1.22, "below_conduction_edge_in_hse06_ev": 4.54}, {"from_charge": "+1", "to_charge": "0", "above_valence_edge_in_hse06_ev": 4.53, "below_conduction_edge_in_hse06_ev": 1.23}, {"from_charge": "0", "to_charge": "+1", "above_valence_edge_in_hse06_ev": 2.48, "below_conduction_edge_in_hse06_ev": 3.29}, {"from_charge": "0", "to_charge": "−1", "above_valence_edge_in_hse06_ev": 6.01, "below_conduction_edge_in_hse06_ev": -0.24, "notes_on_hse06": ["Here it lies within the conduction band."]}, {"from_charge": "−1", "to_charge": "0", "above_valence_edge_in_hse06_ev": 3.82, "below_conduction_edge_in_hse06_ev": 1.94}, {"from_charge": "−1", "to_charge": "−2", "above_valence_edge_in_hse06_ev": 6.1, "below_conduction_edge_in_hse06_ev": -0.34, "notes_on_hse06": ["Here it lies within the conduction band."]}, {"from_charge": "−2", "to_charge": "−1", "above_valence_edge_in_hse06_ev": 2.39, "below_conduction_edge_in_hse06_ev": 3.37}], "u_by_charge_in_hse06_ev": {"+1": -0.18, "0": 1.48, "−1": -0.9}, "gained_by_the_glass_itself_in_hse06_ev": 0.03, "gained_by_the_glass_itself_in_r2scan_ev": 0.08, "states_in_hse06": [{"charge": "+2", "unpaired_electrons": 0, "carriers": "on or beside the defect", "lowest_of_the_charges_tried_at_fermi_levels": "below 3.58 eV", "formation_energy_in_r2scan_ev": 2.1, "correction_included_in_hse06_ev": 0.62, "bonds_of_the_added_Si": "O at 1.68, O at 1.74, Si at 2.31, La at 3.19, La at 3.50 Å", "new_bonds_between_anions": ["O45–Si110 at 1.74 Å", "O77–Si110 at 1.68 Å"], "other_minima": [{"uncorrected_energy_over_this_in_hse06_ev": 0.45, "unpaired_electrons": 0}], "unpaired_electrons_tried_in_either_method": [0, 2], "starts": {"HSE06": 2, "r²SCAN": 10}, "largest_force_ev_per_angstrom": 0.032, "relaxed_positions_of_atoms_that_moved_over_0.15_angstrom": {"La2": [6.84, 2.08, 5.11], "La4": [5.56, 8.05, 4.47], "La5": [9.75, 0.45, -0.42], "La6": [0.72, 9.28, 0.12], "La7": [9.26, 1.51, 7.89], "La8": [9.39, 7.08, 3.46], "La9": [0.83, -0.4, 8.71], "La11": [-0.07, 10.18, 3.8], "La12": [3.54, 5.74, 7.99], "La13": [4.53, 1.32, 7.9], "La14": [1.16, 6.91, 2.84], "La16": [10.15, 1.4, 3.92], "La17": [1.84, 3.15, 2.94], "La18": [11.5, 4.92, 5.87], "La19": [10.64, 5.67, 9.59], "La20": [4.34, 1.02, 0.55], "O22": [4.23, 5.65, 5.79], "O24": [6.78, 0.72, 7.13], "O27": [8.11, 0.36, 9.89], "O29": [12.61, 0.48, 2.93], "O30": [6.12, 10.04, 10.74], "O32": [1.04, 2.02, 7.24], "O34": [10.9, 5.14, 3.47], "O37": [7.53, 7.52, 7.14], "O38": [9.88, 10.7, 2.9], "O39": [4.02, 4.55, 3.22], "O40": [3.05, 10.57, 7.72], "O41": [2.15, 1.5, 4.98], "O42": [12.08, 2.68, 5.07], "O44": [1.17, 4.79, 1.34], "O45": [1.63, 1.97, 0.55], "O46": [6.59, 0.85, 1.57], "O47": [1.84, 9.13, 2.41], "O48": [3.69, 1.68, 2.91], "O49": [1.58, 4.57, 7.69], "O51": [1.89, 5.03, 4.44], "O52": [11.64, 6.8, 7.78], "O53": [6.11, 3.26, 2.47], "O54": [7.22, 5.11, 10.96], "O55": [7.71, 8.99, 3.18], "O56": [11.05, 1.87, 1.4], "O57": [9.02, 2.34, 5.71], "O58": [4.46, 3.48, 9.28], "O59": [4.31, 3.89, 0.62], "O60": [4.68, 1.17, 5.41], "O62": [8.61, 2.55, 2.29], "O63": [9.57, 6.44, 5.88], "O65": [5.47, 0.61, 9.91], "O67": [1.83, 6.88, 12.02], "O68": [12.29, -0.66, 11.9], "O70": [0.11, 9.57, 6.55], "O71": [0.55, 7.45, 5.11], "O73": [11.11, 3.54, 8.14], "O74": [9.58, 9.22, 4.88], "O75": [3.45, 7.05, 3.75], "O76": [2.96, 10.88, 3.73], "O77": [1.01, 2.85, 9.71], "O78": [5.85, 5.81, 1.76], "O79": [6.15, 9.8, 5.68], "O80": [2.89, 5.0, 10.64], "O82": [12.1, 4.91, 11.16], "O83": [7.83, 4.86, 6.96], "O86": [8.18, -0.02, 4.46], "O87": [11.62, 0.26, 5.8], "O89": [7.37, 2.57, 11.65], "Si90": [0.7, 1.75, 5.66], "Si92": [7.19, 2.35, 1.61], "Si95": [0.68, 8.05, 6.61], "Si97": [7.96, 6.28, 6.18], "Si99": [8.67, 10.14, 3.86], "Si100": [5.08, 4.42, 1.99], "Si102": [0.32, 1.13, 1.11], "Si103": [1.57, 5.37, 11.56], "Si105": [0.65, 3.35, 8.19], "Si106": [3.42, 5.6, 4.42], "Si108": [3.55, 0.9, 4.33], "Si109": [3.76, 3.6, 10.71], "Si110": [2.2, 1.91, 10.44]}}, {"charge": "+1", "unpaired_electrons": 1, "carriers": "on or beside the defect", "formation_energy_in_r2scan_ev": 4.95, "correction_included_in_hse06_ev": 0.17, "bonds_of_the_added_Si": "O at 1.72, Si at 2.26, La at 3.09, La at 3.44 Å", "new_bonds_between_anions": ["O45–Si110 at 1.72 Å"], "atoms_with_most_spin": [{"atom": "Si110", "spin": 0.61}, {"atom": "La20", "spin": 0.11, "from_the_added_atom_angstrom": 3.0, "bonds": "O at 2.23, O at 2.42, O at 2.46, O at 2.48, O at 2.56, O at 2.65, O at 3.01 Å"}], "unpaired_electrons_tried_in_either_method": [1, 3], "starts": {"HSE06": 1, "r²SCAN": 12}, "largest_force_ev_per_angstrom": 0.011, "relaxed_positions_of_atoms_that_moved_over_0.15_angstrom": {"La2": [6.83, 2.06, 5.16], "La3": [6.44, 9.9, 1.27], "La4": [5.58, 8.07, 4.67], "La6": [0.56, 9.16, 0.07], "La7": [9.28, 1.6, 7.97], "La9": [0.66, -0.35, 8.58], "La10": [10.53, 4.24, 1.34], "La11": [-0.02, 10.2, 3.77], "La13": [4.54, 1.18, 7.93], "La14": [1.32, 6.96, 2.8], "La15": [9.56, 8.7, 7.18], "La16": [10.21, 1.44, 3.94], "La17": [2.16, 3.18, 2.86], "La18": [11.43, 4.97, 5.73], "La19": [10.53, 5.71, 9.59], "La20": [4.56, 1.32, 0.68], "O25": [5.77, 3.19, 7.01], "O26": [1.61, 9.29, 9.46], "O28": [4.73, 9.28, 2.86], "O29": [12.73, 0.45, 3.12], "O32": [0.83, 2.17, 7.16], "O33": [10.83, 7.62, 11.04], "O34": [10.88, 5.22, 3.4], "O35": [10.46, 9.68, 9.41], "O37": [7.37, 7.51, 7.05], "O38": [9.96, 10.76, 2.88], "O40": [2.98, 10.57, 7.69], "O41": [2.27, 1.58, 5.11], "O42": [12.14, 2.73, 4.94], "O44": [1.16, 4.84, 1.31], "O45": [1.93, 1.62, 0.74], "O46": [6.86, 0.84, 1.47], "O47": [1.94, 9.23, 2.22], "O48": [3.92, 1.63, 3.14], "O49": [1.28, 4.83, 7.16], "O50": [8.63, 10.81, 6.94], "O51": [2.07, 5.05, 4.31], "O52": [11.49, 6.91, 7.76], "O55": [7.75, 9.06, 3.08], "O56": [11.38, 1.95, 1.5], "O57": [9.02, 2.38, 5.69], "O60": [4.74, 0.93, 5.58], "O61": [8.69, 9.87, -0.06], "O62": [8.9, 2.5, 1.99], "O63": [9.49, 6.47, 5.85], "O64": [8.84, 7.67, 9.45], "O67": [2.06, 6.89, 11.97], "O68": [12.27, -0.75, 12.16], "O70": [0.02, 9.59, 6.45], "O71": [0.55, 7.46, 5.07], "O73": [10.89, 3.7, 7.93], "O74": [9.58, 9.25, 4.83], "O77": [0.87, 3.45, 9.39], "O79": [6.33, 9.91, 5.65], "O80": [2.68, 4.84, 10.47], "O81": [3.76, 10.83, 1.15], "O82": [12.05, 5.18, 11.24], "O83": [7.73, 4.88, 6.96], "O86": [8.23, 0.04, 4.4], "O87": [11.69, 0.28, 5.75], "Si90": [0.72, 1.82, 5.56], "Si91": [2.79, 9.1, 8.35], "Si92": [7.38, 2.36, 1.58], "Si95": [0.59, 8.07, 6.58], "Si97": [7.88, 6.27, 6.12], "Si99": [8.7, 10.19, 3.78], "Si103": [1.59, 5.43, 11.54], "Si104": [9.73, 8.64, 10.44], "Si107": [7.01, 10.77, 6.79], "Si109": [2.47, 3.33, 9.82], "Si110": [2.39, 1.21, 10.61]}}, {"charge": "0", "unpaired_electrons": 0, "carriers": "on or beside the defect", "lowest_of_the_charges_tried_at_fermi_levels": "above 3.58 eV and below 4.51 eV", "formation_energy_in_r2scan_ev": 7.66, "bonds_of_the_added_Si": "O at 1.79, Si at 2.21, La at 2.85, La at 3.05, La at 3.17 Å", "new_bonds_between_anions": ["O45–Si110 at 1.79 Å"], "other_minima": [{"uncorrected_energy_over_this_in_hse06_ev": 1.08, "unpaired_electrons": 2, "carriers": "some away from the defect"}], "unpaired_electrons_tried_in_either_method": [0, 2], "starts": {"HSE06": 2, "r²SCAN": 16}, "largest_force_ev_per_angstrom": 0.031, "relaxed_positions_of_atoms_that_moved_over_0.15_angstrom": {"La3": [6.41, 9.93, 1.28], "La4": [5.56, 8.09, 4.68], "La6": [0.56, 9.16, 0.08], "La7": [9.27, 1.6, 7.95], "La9": [0.66, -0.31, 8.68], "La10": [10.55, 4.26, 1.32], "La11": [-0.04, 10.24, 3.75], "La14": [1.35, 6.98, 2.81], "La15": [9.56, 8.73, 7.18], "La16": [10.15, 1.46, 3.9], "La17": [2.14, 3.15, 2.84], "La18": [11.38, 5.01, 5.69], "La19": [10.59, 5.74, 9.59], "La20": [4.51, 1.36, 0.63], "O25": [5.72, 3.19, 7.06], "O26": [1.6, 9.26, 9.48], "O28": [4.72, 9.32, 2.9], "O29": [12.71, 0.45, 3.07], "O32": [0.73, 2.22, 7.13], "O33": [10.83, 7.66, 11.04], "O34": [10.86, 5.25, 3.38], "O35": [10.43, 9.7, 9.4], "O37": [7.35, 7.53, 7.03], "O38": [9.92, 10.77, 2.86], "O40": [2.99, 10.55, 7.72], "O41": [2.18, 1.59, 5.1], "O42": [12.08, 2.76, 4.89], "O44": [1.17, 4.86, 1.33], "O45": [1.96, 1.63, 0.73], "O46": [6.91, 0.84, 1.39], "O47": [1.94, 9.26, 2.24], "O48": [3.94, 1.66, 3.22], "O49": [1.21, 4.88, 7.04], "O50": [8.61, 10.82, 6.91], "O51": [2.11, 5.03, 4.26], "O55": [7.73, 9.06, 3.07], "O56": [11.38, 1.97, 1.46], "O57": [8.94, 2.37, 5.65], "O58": [3.21, 3.33, 8.43], "O60": [4.64, 0.94, 5.69], "O61": [8.67, 9.88, -0.05], "O62": [8.91, 2.52, 1.93], "O63": [9.47, 6.49, 5.84], "O64": [8.83, 7.67, 9.45], "O67": [2.13, 6.91, 12.0], "O68": [12.26, -0.76, 12.13], "O70": [0.03, 9.64, 6.45], "O71": [0.55, 7.5, 5.06], "O73": [10.8, 3.76, 7.83], "O74": [9.55, 9.27, 4.81], "O77": [0.72, 3.67, 9.34], "O79": [6.29, 9.95, 5.64], "O80": [2.63, 4.84, 10.45], "O81": [3.77, 10.86, 1.17], "O82": [12.06, 5.29, 11.31], "O83": [7.67, 4.9, 6.91], "O86": [8.18, 0.05, 4.36], "Si90": [0.65, 1.86, 5.54], "Si91": [2.78, 9.08, 8.36], "Si92": [7.38, 2.36, 1.53], "Si95": [0.58, 8.11, 6.56], "Si97": [7.86, 6.3, 6.1], "Si98": [3.33, 10.05, 2.49], "Si99": [8.67, 10.21, 3.77], "Si103": [1.62, 5.46, 11.57], "Si104": [9.71, 8.66, 10.44], "Si105": [0.4, 3.7, 7.78], "Si109": [2.31, 3.33, 9.78], "Si110": [2.48, 1.27, 10.54]}}, {"charge": "−1", "unpaired_electrons": 1, "carriers": "on or beside the defect", "formation_energy_in_r2scan_ev": 11.75, "correction_included_in_hse06_ev": 0.06, "bonds_of_the_added_Si": "O at 1.96, Si at 2.24, La at 2.91, La at 3.22 Å", "new_bonds_between_anions": ["O45–Si110 at 1.96 Å"], "atoms_with_most_spin": [{"atom": "Si110", "spin": 0.3}, {"atom": "La9", "spin": 0.19, "from_the_added_atom_angstrom": 2.9, "bonds": "O at 2.30, O at 2.48, O at 2.53, O at 2.75, O at 2.79, O at 2.83, Si at 2.91 Å"}, {"atom": "La13", "spin": 0.11, "from_the_added_atom_angstrom": 3.2, "bonds": "O at 2.33, O at 2.44, O at 2.47, O at 2.47, O at 2.64, O at 2.65, Si at 3.22 Å"}], "unpaired_electrons_tried_in_either_method": [1], "starts": {"HSE06": 1, "r²SCAN": 16}, "largest_force_ev_per_angstrom": 0.037, "relaxed_positions_of_atoms_that_moved_over_0.15_angstrom": {"La3": [6.47, 9.96, 1.28], "La4": [5.56, 8.06, 4.67], "La5": [10.02, 0.45, -0.38], "La6": [0.76, 9.21, -0.1], "La7": [9.24, 1.61, 7.9], "La9": [0.77, -0.21, 8.35], "La10": [10.52, 4.2, 1.32], "La11": [-0.06, 10.24, 3.66], "La13": [4.45, 1.16, 8.08], "La14": [1.3, 6.96, 2.76], "La16": [10.14, 1.44, 3.89], "La17": [2.18, 3.14, 2.85], "La18": [11.41, 4.97, 5.67], "La19": [10.62, 5.72, 9.58], "La20": [4.43, 1.33, 0.58], "O21": [10.93, 0.8, 9.15], "O22": [4.19, 6.01, 5.88], "O25": [5.77, 3.2, 7.02], "O26": [1.68, 9.19, 9.32], "O28": [4.74, 9.31, 2.87], "O29": [12.65, 0.61, 3.22], "O32": [0.81, 2.22, 7.07], "O34": [10.82, 5.2, 3.37], "O36": [6.52, 10.12, 8.26], "O37": [7.43, 7.52, 7.09], "O38": [9.88, 10.75, 2.91], "O40": [3.11, 10.47, 7.57], "O41": [2.22, 1.59, 5.07], "O42": [12.06, 2.74, 4.89], "O43": [4.1, 8.06, 8.71], "O44": [1.13, 4.82, 1.35], "O45": [1.95, 1.61, 0.84], "O46": [6.81, 0.86, 1.48], "O47": [1.97, 9.21, 2.17], "O48": [3.99, 1.63, 3.21], "O49": [1.24, 4.87, 7.08], "O50": [8.62, 10.79, 6.91], "O51": [2.06, 5.03, 4.28], "O52": [11.54, 6.94, 7.75], "O55": [7.71, 9.03, 3.1], "O57": [8.93, 2.36, 5.62], "O60": [4.65, 0.88, 5.67], "O61": [8.76, 9.87, -0.08], "O62": [8.87, 2.5, 1.99], "O63": [9.51, 6.48, 5.85], "O67": [2.1, 6.81, 11.93], "O68": [12.25, -0.95, 12.54], "O69": [2.16, 7.97, 7.09], "O70": [0.09, 9.56, 6.33], "O71": [0.57, 7.38, 5.04], "O73": [10.84, 3.73, 7.83], "O74": [9.54, 9.23, 4.84], "O77": [0.76, 3.52, 9.32], "O79": [6.3, 9.87, 5.69], "O80": [2.63, 4.66, 10.5], "O81": [3.77, 10.81, 1.12], "O82": [12.04, 5.14, 11.28], "O83": [7.75, 4.9, 6.97], "O86": [8.14, 0.01, 4.4], "O87": [11.65, 0.28, 5.75], "Si91": [2.87, 9.03, 8.23], "Si92": [7.35, 2.35, 1.56], "Si95": [0.64, 8.04, 6.51], "Si97": [7.91, 6.3, 6.15], "Si99": [8.64, 10.17, 3.82], "Si103": [1.6, 5.34, 11.55], "Si104": [9.84, 8.65, 10.45], "Si105": [0.43, 3.66, 7.77], "Si107": [7.0, 10.75, 6.8], "Si109": [2.34, 3.14, 9.77], "Si110": [2.32, 1.02, 10.49]}}, {"charge": "−2", "unpaired_electrons": 0, "lowest_of_the_charges_tried_at_fermi_levels": "above 4.51 eV", "formation_energy_in_r2scan_ev": 14.96, "correction_included_in_hse06_ev": 0.27, "bonds_of_the_added_Si": "Si at 2.21, Si at 2.27, La at 2.85, La at 3.18, La at 3.42 Å", "unpaired_electrons_tried_in_either_method": [0], "starts": {"HSE06": 1, "r²SCAN": 8}, "largest_force_ev_per_angstrom": 0.014, "relaxed_positions_of_atoms_that_moved_over_0.15_angstrom": {"La2": [6.73, 2.22, 5.25], "La3": [6.45, 9.88, 1.28], "La4": [5.5, 8.02, 4.82], "La5": [9.53, 0.57, -0.26], "La6": [0.56, 9.29, 0.17], "La7": [9.44, 1.41, 7.7], "La9": [0.61, -0.22, 8.8], "La10": [10.61, 4.27, 1.31], "La11": [0.12, 10.4, 3.63], "La13": [4.35, 1.2, 8.0], "La14": [1.45, 6.96, 2.83], "La15": [9.64, 8.74, 7.08], "La16": [10.25, 1.54, 3.96], "La17": [1.82, 3.02, 2.75], "La18": [11.42, 5.02, 5.77], "La19": [10.58, 5.78, 9.57], "La20": [4.64, 1.38, 0.75], "O21": [10.83, 0.89, 9.43], "O22": [4.15, 5.96, 5.93], "O23": [7.24, 6.45, 4.6], "O25": [5.67, 3.23, 7.15], "O26": [1.63, 9.28, 9.53], "O27": [8.13, 0.3, 9.8], "O28": [4.83, 9.24, 2.99], "O29": [12.69, 0.87, 4.19], "O32": [0.66, 2.18, 7.24], "O33": [10.86, 7.76, 10.96], "O34": [10.89, 5.22, 3.38], "O35": [10.31, 9.69, 9.19], "O36": [6.23, 10.18, 8.17], "O37": [7.3, 7.55, 6.99], "O38": [10.07, 10.87, 2.81], "O39": [4.88, 4.45, 3.95], "O41": [2.24, 1.23, 5.78], "O42": [12.08, 2.88, 5.24], "O44": [1.12, 4.92, 1.3], "O45": [1.11, -0.2, 1.71], "O46": [7.14, 0.78, 1.34], "O47": [2.15, 9.14, 2.32], "O48": [3.58, 1.72, 3.39], "O49": [1.24, 4.86, 7.2], "O51": [2.23, 4.86, 4.18], "O53": [6.48, 3.0, 2.62], "O55": [7.93, 9.13, 2.95], "O56": [11.65, 1.84, 1.63], "O57": [8.93, 2.53, 5.6], "O58": [3.26, 3.3, 8.6], "O60": [4.75, 0.99, 5.63], "O61": [8.59, 9.86, -0.19], "O62": [9.02, 2.55, 1.9], "O63": [9.46, 6.5, 5.86], "O64": [8.84, 7.6, 9.41], "O67": [2.12, 6.96, 11.99], "O68": [11.91, -0.7, 11.55], "O70": [0.11, 9.65, 6.48], "O71": [0.67, 7.45, 5.09], "O73": [10.81, 3.83, 7.92], "O74": [9.7, 9.29, 4.74], "O75": [3.74, 6.84, 3.57], "O76": [2.89, 10.84, 3.94], "O77": [0.7, 3.56, 9.43], "O78": [6.04, 5.5, 1.78], "O79": [6.14, 9.98, 5.6], "O80": [2.6, 4.84, 10.47], "O81": [4.0, 10.92, 1.37], "O82": [12.04, 5.33, 11.29], "O83": [7.6, 4.92, 6.86], "O86": [8.33, 0.07, 4.4], "O87": [11.24, 0.44, 6.1], "O88": [6.49, 7.71, 0.37], "O89": [7.34, 2.7, 11.67], "Si90": [0.6, 1.71, 5.57], "Si92": [7.49, 2.33, 1.52], "Si93": [6.52, 4.31, 7.95], "Si97": [7.85, 6.32, 6.08], "Si98": [3.47, 10.02, 2.61], "Si99": [8.83, 10.27, 3.71], "Si102": [0.55, 0.91, 0.66], "Si103": [1.59, 5.53, 11.55], "Si104": [9.7, 8.69, 10.33], "Si105": [0.38, 3.65, 7.85], "Si106": [3.7, 5.49, 4.46], "Si108": [3.44, 0.84, 4.72], "Si109": [2.27, 3.27, 9.89], "Si110": [2.49, 1.3, 10.87]}}]}